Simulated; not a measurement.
{"formula": "EuCu4P3", "space_group": "P4/mmm", "property": "magnetic ground state among collinear orders", "method": {"name": "r²SCAN", "program": "dft", "known_error": "On compounds whose moments are Eu's in our tests, it told rightly whether a magnet has a net moment or is an antiferromagnet in 40 of 65, gave a net moment to 25 of the 51 antiferromagnets, and gave moments to all 6 that have no magnetic order. Its competing phases and elements may have used one too. Put on one zero, their energies agreed within 0.13 meV per atom in nine of ten, but about one magnetic run in fifty ended in another state."}, "notes": ["The moments are spins alone, and a site's is that within a sphere whose radius is about 0.4 of its atom's shortest bond.", "A label such as P1 counts that element's sites, in the structure's order.", "The polarisation is averaged over about 0.1 eV.", "Eu's filled 4f levels lie too high, and can add states of one spin at the Fermi level, so the polarisation may be far too large.", "r²SCAN puts Eu's filled 4f levels too high, which narrows the gap of a compound of divalent Eu or closes it, and its volume can be 5% too small. It also binds trivalent Eu too weakly, by about 0.6 eV for each Eu atom beyond its usual error, in our test against measurement.", "r²SCAN can choose the wrong magnetic order in a metal."], "caution": "Some of these results are doubtful; see the notes after them.", "structure": {"cell": {"a": 4.011, "c": 7.426}, "sites": [["Eu", "1a", 0, 0, 0], ["Cu", "4i", 0, 0.5, 0.3255], ["P", "1b", 0, 0, 0.5], ["P", "2h", 0.5, 0.5, 0.1528]], "relaxed_in": "r²SCAN", "starting_structure": "a measured one from the Crystallography Open Database"}, "values": {"magnetic_order": "ferromagnetic", "kind_of_order_is_decided_in_this_method": true, "net_moment_μB_per_formula_unit": 6.64, "magnetisation_T": 0.65, "site_moments_μB": {"Eu": 6.7, "P1": -0.03, "P2": -0.04}, "spin_polarisation_at_fermi_level_percent": 8, "list_of_orders": [{"order": "parallel spins", "energy_meV_per_magnetic_atom": 0}, {"order": "spins opposed in none of the Eu–Eu pairs at 4.01 Å and all at 7.43 Å", "energy_meV_per_magnetic_atom": 0.4}, {"order": "spins opposed in all of the Eu–Eu pairs at 4.01 Å and none at 7.43 Å", "energy_meV_per_magnetic_atom": 3.0}, {"order": "spins opposed in all of the Eu–Eu pairs at 4.01 Å and all at 7.43 Å", "energy_meV_per_magnetic_atom": 7.9}]}, "ground_state": {"method": "r²SCAN", "program": "dft", "energy_above_hull_meV_per_atom": 0}, "notes_on_the_results": {"notes": ["By their coarse meshes of k-points, the list's energies can be several meV off.", "This is the lowest state found from seven collinear starts. The list's distances and energies, per Eu, are from rougher runs with fewer k-points, on the structure relaxed from parallel spins. With the two compared states relaxed and with the full k-points, the best other state lies 4.5 meV per Eu higher. The list leaves out further states, from +9.1 up."]}}